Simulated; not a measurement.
{"formula": "C2H4O", "space_group": "P2_1/c", "property": "band gap", "method": {"name": "HSE06, without phonons or spin–orbit coupling, but for the values that name the coupling", "program": "dft", "known_error": "In our tests on crystals of molecules or rare-gas atoms, HSE06's gap was 2 to 4.6 eV narrower than our G₀W₀'s and 3.8 narrower than one measured band gap, though 0.3 above one edge of absorption."}, "notes": ["HSE06's band edges were sought on its k-mesh, at points where the ground state's bands lie at or near their edges, and where its own levels pointed to a narrower gap. So a place that symmetry doesn't fix is usually taken from those bands, and is only rough.", "Coordinates of k are in the reciprocal axes of the conventional cell."], "caution": "The crystal's structure or ground state is in some doubt; see the notes after the results.", "structure": {"cell": {"a": 4.477, "b": 8.285, "c": 6.969, "beta": 117.37}, "sites": [["C", "4e", 0.1487, 0.0577, 0.3027], ["C", "4e", 0.3551, 0.1334, 0.2157], ["H", "4e", 0.0834, 0.5691, 0.7698], ["H", "4e", 0.1514, 0.1075, 0.4476], ["H", "4e", 0.4356, 0.0614, 0.1177], ["H", "4e", 0.4883, 0.7364, 0.2017], ["O", "4e", -0.0012, 0.1621, 0.1175]], "relaxed_in": "r²SCAN+rVV10", "starting_structure": "a measured one from the Crystallography Open Database"}, "values": {"band_gap_eV": 7.39, "gap_type": "indirect", "valence_top_at": "near k = (0.36, 0, −0.37)", "conduction_bottom_at": "zone-boundary point k = (0.5, 0, 0)", "least_direct_gap_eV": 7.52, "least_direct_gap_at": "zone-boundary point k = (0.5, 0, 0)", "band_gap_with_spin_orbit_eV": 7.39}, "ground_state": {"method": "r²SCAN+rVV10", "program": "dft", "energy_above_hull_meV_per_atom": 363, "band_gap_eV": 6.03, "magnetic_order": "none"}, "notes_on_the_results": {"notes": ["Spin–orbit coupling doesn't change the gap in r²SCAN on this structure, and so is taken not to change HSE06's.", "The remaining notes are on the crystal's structure and ground state.", "Its volume ends 9% smaller than in the measured structure from which it began. The calculation leaves out thermal and zero-point expansion.", "Another structure of this formula, a measured one (COD 7225252) in space group P-1, made of separate C₄H₈O₂ molecules, lies 232 meV per atom below the crystal."]}, "run_times": {"this_property": ["HSE06 single point with band energies (28 atoms, 24 k-points, bands at 8 k-points): 16 s on 16 vCPUs (AMD EPYC).", "r²SCAN single point (28 atoms, 40 k-points): 8 s on 4 vCPUs (AMD EPYC).", "r²SCAN single point (28 atoms, 180 k-points): 7 s on 16 vCPUs (AMD EPYC).", "r²SCAN single point with band energies, 3 runs (28 atoms, 40 k-points): from 6 s (bands at 26 k-points) to 7 s (bands at 102 k-points) on 16 vCPUs (AMD EPYC), summing to 19 s.", "r²SCAN+SOC single point with band energies (28 atoms, 40 k-points, with a search for the band edges over many further k-points): 12 s on 16 vCPUs (AMD EPYC).", "Together these used 15 vCPU-minutes.", "Of these, the runs added for a study of the band edges with spin–orbit coupling (methods run: r²SCAN, r²SCAN+SOC) used 11 vCPU-minutes.", "A calculation may also rest on runs that weren't added for it."]}}